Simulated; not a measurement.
{"formula": "GaSb", "space_group": "F-43m", "property": "a dopant's or impurity's charge states, levels and formation energy", "of": {"defect": "interstitial Cl"}, "series": ["Guests between the atoms in GaSb (F-43m)", "Cl between the atoms in different crystals"], "results": {"r²SCAN+rVV10": {"method": {"name": "r²SCAN+rVV10 supercell at one k-point, searched from several starting structures in PBEsol, corrected for its size, and set against HSE06's band edges, with the energies of the states that are stable or nearly so from a larger supercell of 128 atoms at four k-points", "program": "VASP 6.6.1 for the supercells and the alignment of the band edges, and our DFT code for the host's permittivities, gap in HSE06 and competing phases, with our own scripts for the search, the relaxations and the size correction", "known_error": "As it's run here, against 10 measured levels of interstitials (all in Si or Ge), this method was 0.08 eV off on average, or 7% of the gap (18% at worst), where guessing mid-gap is 27% off. Any that it didn't find in the gap (2) count as at its edge. That passed our mark. The tests of the method as it's run here weren't blind: the calculation, and our rules for which values count, were refined after results on those cases had been seen, though nothing was fitted to them. Formation energies were checked only for 8 interstitial 3d metals in Si, and were 0.43 eV (16%) from measured ones on average, and mostly too low.", "formation_energies": "They are VASP's, all lowered by 0.04 eV, which is our DFT code's difference from it on single points at a charge of +1, each with its own elements. That is because VASP's PAW files here are lighter."}, "values": {"host_band_gap_in_HSE06_eV": 0.88, "stable_charges": [1, -1], "transition_levels": [{"charges": "+1/-1", "above_valence_band_eV": 0.47, "below_conduction_band_eV": 0.41}], "formation_energy_with_fermi_level_at_valence_band_top_eV": {"+1": 2.03, "-1": 2.97}, "formation_energy_with_fermi_level_in_mid_gap_eV": 2.47, "growth_for_these_energies": {"favours_the_defect": "most", "chemical_potentials_from_elements_at_0_K_eV": {"Cl": -1.68}, "in_equilibrium_with": ["elemental Sb", "solid GaCl₂ (structure by analogy)"]}}, "bader_charges": {"method": "Bader's partition of r²SCAN+rVV10's density in our DFT code, on VASP's structures and spins, in units of e. They are usually much smaller than formal charges.", "by_the_cell's_charge": {"+1": {"guest": -0.66, "nearest_neighbours": [{"element": "Ga", "count": 1, "mean_charge": 0.56, "in_the_perfect_crystal": 0.37}, {"element": "Sb", "count": 1, "mean_charge": 0.0, "in_the_perfect_crystal": -0.38}]}, "−1": {"guest": -0.8, "nearest_neighbours": [{"element": "Ga", "count": 4, "mean_charge": 0.49, "in_the_perfect_crystal": 0.37}, {"element": "Sb", "count": 6, "mean_charge": -0.34, "in_the_perfect_crystal": -0.37}]}}}, "second_code": {"method": "Our DFT code repeated the stable states in r²SCAN+rVV10 as single points on VASP's structures and spins, with its own PAW files and its own energies of the elements. It then searched each for a lower electronic state, with the spin free and the atoms held. The structures, the band edges, any change in a larger supercell and any hydrogen-like estimate are taken from the first calculation, so those aren't checked.", "levels_above_valence_band": {"(+1/−1)": {"VASP_eV": 0.47, "dft_eV": 0.48, "difference_as_percent_of_the_gap": 0.9}}, "formation_energy_from_the_elements_in_mid_gap": {"VASP_eV": 0.83, "dft_eV": 0.79, "difference_as_percent": -4.6}, "search_by_charge": {"+1": "It found no state more than 0.05 eV lower.", "−1": "It found no state more than 0.05 eV lower."}}}, "HSE06": {"method": {"name": "HSE06 supercell at one k-point, with the atoms relaxed from where r²SCAN+rVV10 left them after a search in PBEsol, and corrected for its size, with r²SCAN+rVV10's changes of energy in a larger supercell of 128 atoms at four k-points", "program": "Our DFT code, after the semilocal runs in VASP 6.6.1, with our own scripts for the search, the relaxations and the size correction", "known_error": "As it's run here, against 9 measured levels of interstitials (all in Si or Ge), this method was 0.13 eV off on average, or 12% of the gap (28% at worst), where guessing mid-gap is 26% off. Any that it didn't find in the gap (2) count as at its edge. That missed our pass mark, since it lacked over a fifth of the levels. It gave no value for 1 more. The tests of the method as it's run here weren't blind: the calculation, and our rules for which values count, were refined after results on those cases had been seen, though nothing was fitted to them."}, "values": {"host_band_gap_eV": 0.88, "stable_charges": [1, -1], "transition_levels": [{"charges": "+1/-1", "above_valence_band_eV": 0.44, "below_conduction_band_eV": 0.44}]}}, "DD-RSH-CAM": {"method": {"name": "DD-RSH-CAM supercell at one k-point, with the atoms relaxed from where r²SCAN+rVV10 left them after a search in PBEsol, and corrected for its size, with r²SCAN+rVV10's changes of energy in a larger supercell of 128 atoms at four k-points", "program": "Our DFT code, after the semilocal runs in VASP 6.6.1, with our own scripts for the search, the relaxations and the size correction", "known_error": "As it's run here, against 9 measured levels of interstitials (all in Si or Ge), this method was 0.23 eV off on average, or 20% of the gap (54% at worst), and mostly too high, where guessing mid-gap is 26% off. Any that it didn't find in the gap (2) count as at its edge. That missed our pass mark, since it lacked over a fifth of the levels. It gave no value for 1 more. The tests of the method as it's run here weren't blind: the calculation, and our rules for which values count, were refined after results on those cases had been seen, though nothing was fitted to them."}, "values": {"host_band_gap_eV": 1.01, "stable_charges": [1, -1], "transition_levels": [{"charges": "+1/-1", "above_valence_band_eV": 0.4, "below_conduction_band_eV": 0.61}]}}}, "agreement": "The functionals r²SCAN+rVV10, HSE06 and DD-RSH-CAM agree that this defect can turn positive (a donor level) or negative (an acceptor level), and that it is stable at a charge of +1 and −1. A level counts here however deep it is, and needn't dope the crystal. The one level that can be compared is (+1/−1): r²SCAN+rVV10, HSE06 and DD-RSH-CAM put it 53%, 50% and 40% of the way up their gaps, and differ by 13% of the gap. These results aren't independent: the hybrids start from r²SCAN+rVV10's structures and spins, or from each other's, and try no other charge, and r²SCAN+rVV10 takes HSE06's band edges.", "formation_energy_from_the_elements_in_mid_gap": {"about": "The guest comes from its element at 0 K, and any atom that it replaces returns to its own, so no compound limits their chemical potentials. The Fermi level is in the middle of HSE06's gap, and each method has its own lowest charge there. The elements have r²SCAN's structures and magnetic orders in each method, but for weak moments and moves worth under 0.05 eV, and any change that r²SCAN found in a larger supercell is added in each. Unless it's noted otherwise, the r²SCAN and rev-vdW-DF2 values are VASP's, shifted by our DFT code's difference from it on single points in r²SCAN. The HSE06 value comes from the same code and supercells as its levels, with no dispersion forces. The rev-vdW-DF2 value comes from single points in VASP on r²SCAN's structures and spins, at each charge within 0.5 eV of the lowest in r²SCAN. HSE06's and rev-vdW-DF2's formation energies haven't been checked against measurements. The charge in mid-gap is +1 in r²SCAN+rVV10, −1 in HSE06, +1 in rev-vdW-DF2.", "r²SCAN+rVV10": {"program": "VASP, shifted towards our DFT code", "charge": 1, "energy_eV": 0.79}, "HSE06": {"program": "our DFT code", "charge": -1, "energy_eV": 1.25, "by_charge_with_fermi_level_at_valence_band_top_eV": {"+1": 0.81, "−1": 1.68}}, "rev-vdW-DF2": {"program": "VASP, shifted towards our DFT code", "charge": 1, "energy_eV": 0.73}, "agreement": {"on_the_sign": "they agree", "spread_eV": 0.52, "spread_as_percent_of_the_mean_size": 56}}, "explaining_quantities": {"about": "These are for the first supercell, and the charges that came out stable, except those whose energy is only an estimate. Each functional relaxes from the last one's structure, and stops once it's predicted to gain under 8 meV more (16 in r²SCAN, after its first step), so distances may be a few hundredths of an Å off its own minimum, or still the last one's. One k-point can split bonds that should be equal, by as much as 6% for a soft centre in a narrow gap, and so a splitting of that size doesn't show a real distortion. A guest's move off its site may be false too. Orbitals are Kohn–Sham ones at the supercell's one k-point, which misses the band edges, and count from that functional's own valence-band top with no correction for the cell's charge, so they aren't transition levels. The nearest atoms needn't all be bonded.", "host_band_edges_on_r²SCAN+rVV10's_structure_with_the_mean_potentials_aligned": {"r²SCAN+rVV10": {"valence_band_top_eV": 0.0, "conduction_band_bottom_eV": 0.5}, "HSE06": {"valence_band_top_eV": -0.2, "conduction_band_bottom_eV": 0.67}}, "host_static_permittivity_in_r²SCAN_principal_values": [16.3, 16.3, 16.3], "r²SCAN+rVV10": {"moments_and_shares": "within VASP's atomic spheres", "by_charge": {"+1": {"nearest_atoms_Å": {"Ga": [2.29, 3.29], "Sb": [2.57, 3.03]}, "largest_move_of_a_host_atom_Å": 0.86, "the_cell's_moment_μB": 0, "highest_filled_orbital": {"eV": -0.3, "percent_on_the_guest": 1}, "lowest_empty_orbital": {"eV": 1.13, "percent_on_the_guest": 2}}, "-1": {"no_atom_moved_in_this_functional": true, "nearest_atoms_Å": {"Ga": [2.58, 2.6, 2.67, 2.68], "Sb": [3.13, 3.13, 3.13, 3.14, 3.15, 3.15]}, "largest_move_of_a_host_atom_Å": 0.14, "the_cell's_moment_μB": 0, "highest_filled_orbital": {"eV": -0.1, "percent_on_the_guest": 2}, "lowest_empty_orbital": {"eV": 1.24, "percent_on_the_guest": 0}}}}, "HSE06": {"moments_and_shares": "Hirshfeld's and Voronoi's, in our DFT code", "by_charge": {"+1": {"nearest_atoms_Å": {"Ga": [2.29, 3.29], "Sb": [2.56, 3.03]}, "largest_move_of_a_host_atom_Å": 0.87, "the_cell's_moment_μB": 0, "highest_filled_orbital": {"eV": -0.36, "percent_on_the_guest": 1}, "lowest_empty_orbital": {"eV": 1.52, "percent_on_the_guest": 2}}, "-1": {"nearest_atoms_Å": {"Ga": [2.59, 2.61, 2.68, 2.68], "Sb": [3.14, 3.14, 3.14, 3.14, 3.14, 3.15]}, "largest_move_of_a_host_atom_Å": 0.13, "the_cell's_moment_μB": 0, "highest_filled_orbital": {"eV": -0.16, "percent_on_the_guest": 1}, "lowest_empty_orbital": {"eV": 1.65, "percent_on_the_guest": 0}}}}, "DD-RSH-CAM": {"moments_and_shares": "Hirshfeld's and Voronoi's, in our DFT code", "by_charge": {"+1": {"nearest_atoms_Å": {"Ga": [2.29, 3.29], "Sb": [2.56, 3.04]}, "largest_move_of_a_host_atom_Å": 0.86, "the_cell's_moment_μB": 0, "highest_filled_orbital": {"eV": -0.33, "percent_on_the_guest": 1}, "lowest_empty_orbital": {"eV": 1.51, "percent_on_the_guest": 2}}, "-1": {"no_atom_moved_in_this_functional": true, "nearest_atoms_Å": {"Ga": [2.58, 2.6, 2.67, 2.68], "Sb": [3.13, 3.13, 3.13, 3.14, 3.15, 3.15]}, "largest_move_of_a_host_atom_Å": 0.14, "the_cell's_moment_μB": 0, "highest_filled_orbital": {"eV": -0.12, "percent_on_the_guest": 1}, "lowest_empty_orbital": {"eV": 1.65, "percent_on_the_guest": 0}}}}}, "structure": {"host": {"relaxed_in": "r²SCAN+rVV10", "relaxed_by": "our DFT code", "cell": {"a": 6.105}, "sites": [["Ga", "4a", 0, 0, 0], ["Sb", "4c", 0.25, 0.25, 0.25]], "starting_structure": "a calculated one from the Materials Project"}, "defect_in_r²SCAN+rVV10": {"supercell_vectors_Å": [[9.157, 0.0, -9.157], [0.0, 9.157, -9.157], [9.157, 9.157, 0.0]], "the_16_nearest_atoms_from_the_guest_by_charge_Å": {"+1": [["Ga", 0.79, 2.02, -0.75], ["Sb", -1.81, -0.08, 1.83], ["Sb", 2.15, 0.2, -2.12], ["Ga", -2.95, -1.44, -0.19], ["Ga", 0.21, -1.42, 2.99], ["Sb", -1.23, -2.77, -1.71], ["Sb", 1.74, -2.74, 1.25], ["Ga", 0.32, -1.32, -3.32], ["Ga", 3.36, -1.31, -0.29], ["Sb", -1.26, 3.2, -1.81], ["Sb", 1.84, 3.19, 1.3], ["Ga", 0.29, -4.37, -0.25], ["Ga", -2.76, 2.12, 2.79], ["Ga", -2.75, 1.64, -3.33], ["Sb", -4.3, 0.16, -1.78], ["Ga", 3.37, 1.65, 2.79]], "-1": [["Ga", 1.49, 1.48, 1.5], ["Ga", -1.51, 1.5, -1.5], ["Ga", -1.54, -1.56, 1.54], ["Ga", 1.54, -1.56, -1.54], ["Sb", -0.01, -0.03, -3.13], ["Sb", 3.13, -0.04, 0.0], ["Sb", 0.0, -3.13, 0.0], ["Sb", -3.14, -0.03, 0.0], ["Sb", 0.0, -0.04, 3.15], ["Sb", 0.0, 3.15, 0.0], ["Ga", 1.52, 1.49, -4.6], ["Ga", 4.61, 1.48, -1.53], ["Ga", 1.53, 4.59, -1.53], ["Ga", -1.53, 1.48, 4.61], ["Ga", -1.54, 4.59, 1.54], ["Ga", -4.62, 1.49, 1.53]]}}}, "notes": {"on all the methods": ["Charges from +1 to −1 were calculated, in a supercell of 54 atoms whose images lie 12.9 Å apart. There, at one mean-value k-point, away from Γ, VASP relaxed 37 defect structures with PBEsol, and then, with r²SCAN+rVV10, the best at each charge that the defect held. A relaxation stops, often at its first step in the second functional, once it is predicted to gain under 4 meV more in the first or 8 meV in the second (16 after its first step), and that gain is counted. One that runs out of steps may have up to 50 meV left. The size correction (after Kumagai and Oba) uses a static permittivity of 16.3. Across a direct gap of only 0.53 eV that permittivity may be too large, and so the correction too small. Of the structures in PBEsol, 24 began from random places, at charges of +1 and −1, and one of these came to no usable end. Where PBEsol left other forms near the best there, the lowest few were relaxed in r²SCAN+rVV10 too. Last, two in PBEsol began from the best structure of a nearby charge. That stage found no clearly lower state that is counted. Since the first supercell's size can decide between close structures, two more of them, at a charge of +1, were relaxed in r²SCAN+rVV10 in a larger one too. No clearly lower state came of that.", "Only its likeliest places and some random ones were calculated, so a lower one may have been missed.", "A guest that takes a host atom's site, and leaves that atom between the others, can count as this defect too, but the search often misses such forms. The values aren't compared with those of the two as separate defects, which may cost less.", "At a charge of +1 the larger supercell changed the energy by far more than is usual, so the two cells may have relaxed to different structures, and the energies and levels there are less sure.", "Only the nearest neighbours are listed, so longer bonds may be left out.", "Every value leaves out spin–orbit coupling, which in r²SCAN+rVV10 narrows the host's gap by 0.22 eV (42%).", "The host was relaxed with its symmetry kept. On a coarser k-mesh that both codes took, VASP's gap with the supercell's PAW files differs from our DFT code's in HSE06 by +0.007 eV (+0.8%), and in DD-RSH-CAM by +0.060 eV (+5.9%). The conduction-band bottom is set by our DFT code's gap, so depths below it from VASP's cells would change by as much against VASP's own.", "DD-RSH-CAM's share of exact exchange comes from the electronic permittivity in r²SCAN, and wasn't made self-consistent. Fitted to the screening in the random-phase approximation on r²SCAN's bands, its inverse range is 1.16 Å⁻¹.", "The search can still miss a lower structure. In 91 settled defects of a random sample, twelve further random starting structures at each charge that they held lowered the least energy at some Fermi level by over 0.1 eV in 11, in r²SCAN's first supercell. The median of those falls was 0.4 eV (17% of the gap), and the largest 1.9 eV. Counting unstable charges too, 27 of 424 states fell by over 0.1 eV. This record's values include no such further random structures.", "To scale any error here, 0.1 eV is 11% of this crystal's gap in HSE06. The tests and other runs of ours that the methods' notes cite mostly used earlier builds of the programs."], "on r²SCAN+rVV10": ["Aligned by the mean electrostatic potential, HSE06's valence-band top lies 0.20 eV below r²SCAN+rVV10's, and its conduction-band bottom 0.18 eV above r²SCAN+rVV10's, whose gap is 0.50 eV with the supercell's settings. Unless it is said below, a deep level stays put while those edges move, so its depth changes by that edge's shift.", "With r²SCAN+rVV10, VASP also relaxed the states that are stable or nearly so in a larger supercell, of 128 atoms whose images lie 17.3 Å apart, and corrected them likewise. That changed their energies by +0.53 eV at +1 and −0.06 eV at −1. In that cell they and the perfect crystal were last relaxed with four k-points in place of one, which by itself changed their energies by up to 0.24 eV. The results include those changes, while the structures are the first cell's. Any other charge takes the change of the nearest one that was repeated. Counting from the valence-band top, the first cell alone gave (+1/−1) at 0.77 eV. A still larger cell might move (+1/−1) and the formation energy by up to as much again, either way.", "The level (+1/−1) takes more than one electron at once (negative U), and there the charge 0 lies 0.41 eV higher by a hydrogen-like estimate.", "At a charge of −1, it has 4 Ga at 2.58 to 2.68 Å and 6 Sb at 3.14 Å. At a charge of +1, it has 1 Ga at 2.29 Å and 1 Sb at 2.57 Å, and one Sb atom has moved 0.9 Å away from it, and two Sb have formed a bond of 3.22 Å.", "From its element at 0 K, whatever else that would form, it costs 1.68 eV less.", "Cl₂ is taken as no richer than at 1000 K and 1 bar, and all else is at 0 K.", "The chemical potentials rest on energies at 0 K in r²SCAN+rVV10, by our DFT code, of the elements, the host and any competing phases, each relaxed within its symmetry and searched for lower magnetic states in small cells. Those phases were picked from lists of known and predicted crystals by earlier calculations and learned potentials' estimates, so one may have been missed. Unmeasured cells that seem to be only the host with a little of the guest weren't counted."], "on HSE06": ["Our DFT code then relaxed the perfect cell and two of the defect's structures in HSE06, on the same lattice but without dispersion forces. The perfect cell's atoms hardly moved. The valence-band top is the perfect cell's highest level, moved by HSE06's step from its k-point to the true top, and the gap of 0.9 eV is HSE06's by our DFT code.", "At each structure's end our DFT code searched for a lower electronic state, with the net spin free. The atoms were held in that search, so it can miss a state that is lower only once they have moved. For the states that count it found none more than 0.03 eV lower.", "With r²SCAN+rVV10, VASP also relaxed the states that are stable or nearly so in a larger supercell, of 128 atoms whose images lie 17.3 Å apart, and corrected them likewise. That changed their energies by +0.53 eV at +1 and −0.06 eV at −1. In that cell they and the perfect crystal were last relaxed with four k-points in place of one, which by itself changed their energies by up to 0.24 eV. HSE06 wasn't run in that cell, and its energies at those charges are given the same changes. A still larger cell might move a level by up to as much again, either way. Any other charge takes the change of the nearest one that was repeated.", "As the Fermi level rises through the gap, the defect's charge goes from +1 to −1. (+1/−1) lies 0.44 eV above the valence-band top and 0.44 eV below the conduction-band bottom. It takes more than one electron at once (negative U), and there the charge 0 lies 0.42 eV higher by a hydrogen-like estimate.", "Counting from the valence-band top, the study from r²SCAN+rVV10's energies, in the same gap, has (+1/−1) at 0.47 eV.", "At a charge of −1, it has 4 Ga at 2.59 to 2.68 Å and 6 Sb at 3.14 Å. At a charge of +1, it has 1 Ga at 2.29 Å and 1 Sb at 2.56 Å, and one Sb atom has moved 0.9 Å away from it, and two Sb have formed a bond of 3.22 Å.", "The defect's own relaxation in HSE06 gained 0.01 eV at +1 and 0.00 eV at −1."], "on DD-RSH-CAM": ["Our DFT code then relaxed the perfect cell and two of the defect's structures in DD-RSH-CAM, on the same lattice but without dispersion forces. The perfect cell's atoms hardly moved. The valence-band top is the perfect cell's highest level, moved by DD-RSH-CAM's step from its k-point to the true top, and the gap of 1.0 eV is DD-RSH-CAM's by our DFT code. DD-RSH-CAM's share of exact exchange falls from 100% at short range to 7% at long range, which is the inverse of the crystal's electronic permittivity, and is half way between at 0.4 Å.", "At each structure's end our DFT code searched for a lower electronic state, with the net spin free. The atoms were held in that search, so it can miss a state that is lower only once they have moved. For the states that count it found none more than 0.03 eV lower.", "With r²SCAN+rVV10, VASP also relaxed the states that are stable or nearly so in a larger supercell, of 128 atoms whose images lie 17.3 Å apart, and corrected them likewise. That changed their energies by +0.53 eV at +1 and −0.06 eV at −1. In that cell they and the perfect crystal were last relaxed with four k-points in place of one, which by itself changed their energies by up to 0.24 eV. DD-RSH-CAM wasn't run in that cell, and its energies at those charges are given the same changes. A still larger cell might move a level by up to as much again, either way. Any other charge takes the change of the nearest one that was repeated.", "As the Fermi level rises through the gap, the defect's charge goes from +1 to −1. (+1/−1) lies 0.40 eV above the valence-band top and 0.61 eV below the conduction-band bottom. It takes more than one electron at once (negative U), and there the charge 0 lies 0.38 eV higher by a hydrogen-like estimate.", "Counting from the valence-band top, the study from r²SCAN+rVV10's energies, in HSE06's gap of 0.9 eV, has (+1/−1) at 0.47 eV. That puts (+1/−1) 0.41 eV below HSE06's conduction-band bottom.", "At a charge of −1, it has 4 Ga at 2.58 to 2.68 Å and 6 Sb at 3.14 Å. At a charge of +1, it has 1 Ga at 2.29 Å and 1 Sb at 2.56 Å, and one Sb atom has moved 0.9 Å away from it, and two Sb have formed a bond of 3.20 Å.", "The defect's own relaxation in DD-RSH-CAM gained 0.00 eV at +1 and 0.00 eV at −1."]}, "run_times": ["HSE06 single point, with a search for lower states, in our DFT code (54 atoms): 16 s on one H200.", "HSE06 relaxation, with a search for lower states, in our DFT code (54 atoms): 11 s on one H200.", "HSE06 band edges of the host in our DFT code (2 atoms): 6 s on 16 vCPUs (AMD EPYC).", "HSE06 relaxation, with a search for lower states, in our DFT code, 2 runs (55 atoms): 356 to 780 s each on 8 vCPUs (AMD EPYC, Intel Xeon).", "DD-RSH-CAM single point, with a search for lower states, in our DFT code (54 atoms): 22 s on one H100.", "DD-RSH-CAM relaxation, with a search for lower states, in our DFT code (54 atoms): 16 s on one H200.", "DD-RSH-CAM band edges of the host in our DFT code (2 atoms): 7 s on 16 vCPUs (AMD EPYC).", "DD-RSH-CAM relaxation, with a search for lower states, in our DFT code, 2 runs (55 atoms): 914 to 945 s each on 8 vCPUs (Intel Xeon).", "HSE06 single point of a reference in our DFT code (2 atoms): 5 s on 8 vCPUs (AMD EPYC).", "r²SCAN+rVV10 single point, with a search for lower states, in our DFT code, 3 runs (54 to 55 atoms): 44 to 68 s each on 8 vCPUs (AMD EPYC).", "r²SCAN+rVV10 single point of a reference in our DFT code (2 atoms): 5 s on 8 vCPUs (Intel Xeon)."]}